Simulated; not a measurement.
{"formula": "ZrIr7", "space_group": "Fm-3m", "property": "relaxed structure and formation energy", "method": {"name": "r²SCAN", "program": "dft", "known_error": "On alloys and other crystals with few anions or none in our tests, it missed measured formation enthalpies by 0.05 eV per atom and volumes by 1.5% on average. Its competing phases and elements may have used any of our builds. Put on one zero, their energies agreed within 0.13 meV per atom in nine of ten, but about one magnetic run in fifty ended in another state."}, "notes": ["A learned potential took the relaxation's first steps, and DFT finished it. No distortion of lower symmetry was looked for, except any that an order of spins or orbitals brings, so the crystal may be unstable against one.", "The values with spin–orbit coupling rest on a further run, with no atom moved. All the others leave it out.", "The hull is built from a list of measured and predicted phases of these elements, in the same method. Most of those were relaxed by a learned potential and then loosely by DFT, which in a few left the potential's cell as it was.", "In our tests the cohesive energies of 22 transition metals missed by 0.4 eV per atom on average, and a compound carries its elements' errors in proportion.", "The states at the Fermi level are averaged over about 0.1 eV.", "A label such as Ir1 counts that element's sites, in the structure's order.", "The formation energy is relative to ω-Zr (lower in r²SCAN than its usual form) and fcc Ir.", "Our list of phases has no other structure of this formula, so none was compared."], "values": {"formation_energy_eV_per_atom": -0.387, "energy_above_hull_meV_per_atom": 13, "cohesive_energy_eV_per_atom": 7.33, "band_gap_eV": 0.0, "states_at_fermi_level_per_eV_per_atom": 0.6, "unenhanced_sommerfeld_coefficient_mJ_per_K2_per_mol_of_atoms": 1.42, "density_g_per_cm3": 20.14, "volume_Å3_per_atom": 14.81, "magnetic_order": "none", "formation_energy_with_spin_orbit_eV_per_atom": -0.378, "band_gap_with_spin_orbit_eV": 0.0, "states_at_fermi_level_with_spin_orbit_per_eV_per_atom": 0.65, "dimensions_of_bonding": 3, "is_polar": false, "nearest_neighbours_Å": {"Ir–Ir": 2.76, "Zr–Ir": 2.76}, "neighbours": {"Zr": "12 Ir at 2.76 Å [cuboctahedron]", "Ir1": "12 Ir at 2.76 Å [cuboctahedron]", "Ir2": "2 Zr at 2.76 Å and 10 Ir at 2.76 Å [cuboctahedron]"}, "lowest_mixture_of_other_formulas": [{"formula": "ZrIr3", "space_group": "Pm-3m", "share_of_atoms": 0.5, "formation_energy_eV_per_atom": -0.802, "structure_is_from": "the Materials Project"}, {"formula": "Ir", "share_of_atoms": 0.5}], "energy_above_that_mixture_meV_per_atom": 13}, "structure": {"cell": {"a": 7.796}, "sites": [["Zr", "4a", 0, 0, 0], ["Ir", "4b", 0.5, 0.5, 0.5], ["Ir", "24d", 0, 0.25, 0.25]], "relaxed_in": "r²SCAN", "before_relaxation": {"source": "a calculated one from the Alexandria database", "space_group": "Fm-3m", "cell": {"a": 7.85}, "sites": [["Zr", "4a", 0, 0, 0], ["Ir", "4b", 0.5, 0.5, 0.5], ["Ir", "24d", 0, 0.25, 0.25]]}}, "notes_on_the_results": {"notes": ["The relaxed crystal is itself among the listed phases, one from Alexandria.", "No lower state came from starting with parallel or opposed spins. The first, coarse run had moments, which died in the relaxation."]}, "run_times": {"relaxation_and_ground_state": ["The learned potential PET-MAD, first guess at the structure, which DFT may not use (8 atoms): 14 s on 4 vCPUs (AMD EPYC).", "r²SCAN single point, 15 runs: from 4 s (8 atoms, 4×4×4 k-mesh, spin-polarised) to 44 s (16 atoms, 216 k-points, spin-polarised, light settings) on 4 vCPUs, summing to 2.6 min.", "r²SCAN single point (16 atoms, 256 k-points, spin-polarised, light settings): 8 s on 16 vCPUs (AMD EPYC).", "r²SCAN relaxation, 2 runs (8 atoms, 7×7×7 k-mesh, spin-polarised, 5 steps): 8 to 9 s each on 4 vCPUs (AMD EPYC 9R45).", "r²SCAN single point with band energies (8 atoms, 7×7×7 k-mesh, bands at 72 k-points): 4 s on 4 vCPUs (AMD EPYC 9R45).", "r²SCAN single point with density of states (8 atoms, 6×6×6 k-mesh, 12×12×12 k-mesh for the density of states): 11 s on 4 vCPUs (AMD EPYC).", "r²SCAN+SOC single point with density of states (8 atoms, 6×6×6 k-mesh, 12×12×12 k-mesh for the density of states): 24 s on 4 vCPUs (Intel Xeon 6975P-C).", "Together these used 17 vCPU-minutes."]}}